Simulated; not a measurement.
{"series": "Exchange of hydroxide, oxide or water for C₂H₄O₂, to give Si(IV) with n × acetate, at a net charge of −1", "what_changes": "the number of ligands, n", "about": "These values are gathered from the members' own records, and the series may have further members that aren't given here. A pair of members is compared in the methods that have both. The methods disagree on it if two put it in opposite orders, each by more than any stated margin, and it's otherwise too close to tell if one is within that margin. Signs are counted likewise. A percentage is null where the mean size is within the margin. Agreement between methods doesn't show that they're right.", "quantities": [{"quantity": "log₁₀ K of exchange, with 12 outer waters", "methods_and_checks": ["Single points in def2-TZVPD and SMD water, with any CCSD(T) in a local approximation (DLPNO) and near its basis limit, on B3LYP-D4's structures and vibrations of the lowest forms that a learned potential proposed, at 25 °C. Any CCSD(T) has ωB97M-V's outer waters. All methods share their arrangements, which scatter by about 6 kJ/mol a solute, so small differences between members may be chance. We found too few measured constants of this sort to check it. As a rough guide, this is the check of our binding constants. Against 553 binding constants that were measured, or follow from measured constants, ωB97M-V's values with 12 outer waters were 2.5 powers of ten off on average (50% of their mean size), with a mean error of +1.8."], "members": [{"member": "n = 1", "note": "[SiO(OH)₃]⁻ + C₂H₄O₂ ⇌ [Si(C₂H₃O₂)(OH)₄]⁻.", "ωB97M-V": -1.5, "PBE0-D3(BJ)": -3.9, "r²SCAN-D4": -3.6, "CCSD(T)": -1.8}, {"member": "n = 2", "note": "[Si(C₂H₃O₂)(OH)₄]⁻ + C₂H₄O₂ ⇌ [Si(C₂H₃O₂)₂(OH)₃]⁻ + H₂O.", "ωB97M-V": 1.9, "PBE0-D3(BJ)": 1.5, "r²SCAN-D4": 1.3, "CCSD(T)": 2.0}], "agreement": {"margin": 0.5, "all methods": {"on_each_member's_sign": {"agree": 2, "disagree": 0}, "on_each_pair's_order": {"agree": 1, "disagree": 0}}, "PBE0-D3(BJ) against ωB97M-V": {"on_each_member's_sign": {"agree": 2, "disagree": 0}, "on_each_pair's_order": {"agree": 1, "disagree": 0}, "mean_difference": -1.4, "mean_absolute_difference_as_percent_of_the_mean_size": 82.4, "mean_absolute_difference_in_changes_between_members_as_percent_of_their_mean_size": 58.8}, "r²SCAN-D4 against ωB97M-V": {"on_each_member's_sign": {"agree": 2, "disagree": 0}, "on_each_pair's_order": {"agree": 1, "disagree": 0}, "mean_difference": -1.35, "mean_absolute_difference_as_percent_of_the_mean_size": 79.4, "mean_absolute_difference_in_changes_between_members_as_percent_of_their_mean_size": 44.1}, "CCSD(T) against ωB97M-V": {"on_each_member's_sign": {"agree": 2, "disagree": 0}, "on_each_pair's_order": {"agree": 1, "disagree": 0}, "mean_difference": -0.1, "mean_absolute_difference_as_percent_of_the_mean_size": 11.8, "mean_absolute_difference_in_changes_between_members_as_percent_of_their_mean_size": 11.8}}}, {"quantity": "log₁₀ K of exchange, with no outer waters", "methods_and_checks": ["Single points in def2-TZVPD and SMD water, with any CCSD(T) in a local approximation (DLPNO) and near its basis limit, on B3LYP-D4's structures and vibrations of the lowest forms that a learned potential proposed, at 25 °C. Each species' form was chosen by ωB97M-V, allowing for outer waters, and so needn't be its lowest without them, or in another method. We found too few measured constants of this sort to check it. As a rough guide, this is the check of our binding constants. Against 553 binding constants that were measured, or follow from measured constants, ωB97M-V's values with no outer waters were 9.3 powers of ten off on average (185% of their mean size), with a mean error of +9.3."], "members": [{"member": "n = 1", "note": "[SiO(OH)₃]⁻ + C₂H₄O₂ ⇌ [Si(C₂H₃O₂)(OH)₄]⁻.", "ωB97M-V": 1.0, "PBE0-D3(BJ)": 0.9, "r²SCAN-D4": 1.6, "LC-ωPBE-D3(BJ)": 0.8, "CCSD(T)": 0.7}, {"member": "n = 2", "note": "[Si(C₂H₃O₂)(OH)₄]⁻ + C₂H₄O₂ ⇌ [Si(C₂H₃O₂)₂(OH)₃]⁻ + H₂O.", "ωB97M-V": 1.0, "PBE0-D3(BJ)": 1.5, "r²SCAN-D4": 1.4, "LC-ωPBE-D3(BJ)": 1.3, "CCSD(T)": 1.2}], "agreement": {"margin": 0.5, "all methods": {"on_each_member's_sign": {"agree": 2, "disagree": 0}, "on_each_pair's_order": {"agree": 0, "disagree": 0, "too_close_to_tell": 1}}, "PBE0-D3(BJ) against ωB97M-V": {"on_each_member's_sign": {"agree": 2, "disagree": 0}, "on_each_pair's_order": {"agree": 0, "disagree": 0, "too_close_to_tell": 1}, "mean_difference": 0.2, "mean_absolute_difference_as_percent_of_the_mean_size": 30.0, "mean_absolute_difference_in_changes_between_members_as_percent_of_their_mean_size": null}, "r²SCAN-D4 against ωB97M-V": {"on_each_member's_sign": {"agree": 2, "disagree": 0}, "on_each_pair's_order": {"agree": 0, "disagree": 0, "too_close_to_tell": 1}, "mean_difference": 0.5, "mean_absolute_difference_as_percent_of_the_mean_size": 50.0, "mean_absolute_difference_in_changes_between_members_as_percent_of_their_mean_size": null}, "LC-ωPBE-D3(BJ) against ωB97M-V": {"on_each_member's_sign": {"agree": 2, "disagree": 0}, "on_each_pair's_order": {"agree": 0, "disagree": 0, "too_close_to_tell": 1}, "mean_difference": 0.05, "mean_absolute_difference_as_percent_of_the_mean_size": 25.0, "mean_absolute_difference_in_changes_between_members_as_percent_of_their_mean_size": null}, "CCSD(T) against ωB97M-V": {"on_each_member's_sign": {"agree": 2, "disagree": 0}, "on_each_pair's_order": {"agree": 0, "disagree": 0, "too_close_to_tell": 1}, "mean_difference": -0.05, "mean_absolute_difference_as_percent_of_the_mean_size": 25.0, "mean_absolute_difference_in_changes_between_members_as_percent_of_their_mean_size": null}}}, {"quantity": "the product's shortest bond from the centre to that ligand, in Å", "methods_and_checks": ["B3LYP-D4 in C-PCM water, with no outer waters. Each species' form was chosen by ωB97M-V, allowing for outer waters, and so needn't be its lowest without them, or in another method."], "members": [{"member": "n = 1", "note": "In [Si(C₂H₃O₂)(OH)₄]⁻.", "B3LYP-D4": 1.935}, {"member": "n = 2", "note": "In [Si(C₂H₃O₂)₂(OH)₃]⁻.", "B3LYP-D4": 1.841}]}]}